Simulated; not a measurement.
{"material": "MnSb on BP(001)", "family": "semiconductors under one contact", "design": {"semiconductor": "BP", "face": "(001)", "contact": "MnSb"}, "method": "Our DFT code. The contact is strained by up to 7% to fit the semiconductor's face, in up to eight orientations. For each, the learned potential PET-MAD searches where the two crystals end and how their outer atoms lie. Cells are ranked by its interface energy plus its energy for straining 1 nm of the contact. The lowest four, of those within 0.4 J/m² of the lowest, are relaxed in r²SCAN with PAW at 480 eV. Each alternates semiconductor and contact, with no vacuum and two interfaces, which are searched separately. Unless the face is polar, its barrier is the mean of the two. The electrostatic potential in the semiconductor's middle places the bulk's HSE06 band edges against r²SCAN's Fermi level, and the result is the mean over the cells. A cell's k-mesh is shifted to leave out the zone's centre and its other high-symmetry points, so that r²SCAN's narrow gap holds the Fermi level back less. VASP supplied the edges' small steps from the k-mesh to the true extrema, and the valence edge's rise by spin–orbit coupling.", "check_against_measurements": {"summary": "The calculated electron barriers were compared with 84 published values, for cleanly laid metals and a few silicides on 16 semiconductors, and their difference between two semiconductors under one contact was 0.42 eV off (root mean square), or 0.38 eV without two partly finished cases. Diamond, SiC, GaN and ZnO were then set aside, as their barriers had been 0.6 to 1.2 eV off in separate checks of changing the contact, and on the other eleven it was 0.30 eV off, against 0.58 eV for predicting none, with barriers that were 0.16 eV too low on average, and nearly 0.4 eV on ZnS, ZnTe and CdTe. The difference between two contacts on one III–V crystal was worse than predicting none, and so was that between two nitrides or other such compounds on Si or Ge. On Ge, counting a later comparison, six of the seven contacts that were calculated under 0.35 eV measure 0.49 to 0.60. The ordered alloys, InAs, GaSb, AlSb, AlP, BP, BAs, BeTe, CdSe, the polar faces of CdS, compound contacts on any of these but Si and Ge, hole barriers, interface energies and the effect of changing the face are unchecked.", "properties": {"electron barrier": {"bar": "missed, with an error in a change of 0.42 eV, against a bar of 0.40 and 1.50 for predicting no change, once two partly finished cases are counted", "least_change_taken_as_resolved": "0.45 eV"}}, "failed": {"a barrier's change between two contacts on one III–V crystal": "an error in a change of 0.22 eV, against a bar of 0.40 and 0.17 for predicting no change", "a barrier's change between two nitrides or other such compounds on Si or Ge": "an error in a change of 0.36 eV, against a bar of 0.40 and 0.26 for predicting no change"}}, "no_result": "1 of its 1 cells gave no result, as their electrons didn't reach self-consistency, their distances or energies were impossible, or their runs were lost.", "run_times": ["structure search with the learned potential PET-MAD (203 atoms): 1,444 s on 16 vCPUs (AMD EPYC)."]}